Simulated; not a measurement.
{"formula": "SiC", "space_group": "P6_3mc", "property": "elastic stiffness", "method": {"name": "r²SCAN, from the stresses under strains of about 1% with the atoms relaxed, at 0 K", "program": "our DFT code", "known_error": "In our tests of r²SCAN on semiconductors and insulators without moments, the bulk modulus was typically 6% from the measured one (167 crystals), and the shear modulus 4%, mostly too high (57)."}, "notes": ["The constants are the independent ones, in Voigt's notation, with x along a and y in the plane of a and b.", "The first three moduli are a polycrystal's, as Hill's means of Reuss's and Voigt's bounds, and they give the sound speeds and the Debye temperature. The hydrostatic bulk modulus is a single crystal's, in the limit of zero pressure. The minimum conductivity is Cahill's estimate of what vibrations alone would carry in the same solid fully disordered, at high temperature, and isn't the crystal's.", "An elastically stable crystal can still have unstable vibrations.", "The remaining notes are on the crystal's structure and ground state.", "A crystal with this formula and space group has been made, but this one began from another, predicted structure, and needn't have the same arrangement of atoms.", "The gap in r²SCAN is typically 20 to 30% too narrow, by our tests."], "caution": "The crystal's structure or ground state is in some doubt; see the notes after the results.", "values": {"bulk_modulus_GPa": 228, "shear_modulus_GPa": 202, "young_modulus_GPa": 468, "poisson_ratio": 0.16, "elastically_stable": true, "elastic_constants_GPa": {"C11": 526, "C12": 109, "C13": 51.1, "C33": 575, "C44": 172}, "density_g_per_cm3": 3.22, "hydrostatic_bulk_modulus_GPa": 228, "bulk_modulus_bounds_GPa": [228, 228], "shear_modulus_bounds_GPa": [200, 205], "universal_anisotropy_index": 0.12, "bulk_over_shear_modulus": 1.13, "young_moduli_along_x_y_z_GPa": [500, 500, 566], "linear_compressibilities_along_x_y_z_per_TPa": [1.45, 1.45, 1.48], "longitudinal_sound_speed_km_per_s": 12.4, "transverse_sound_speed_km_per_s": 7.92, "mean_sound_speed_km_per_s": 8.71, "debye_temperature_K": 1191, "minimum_lattice_thermal_conductivity_W_per_m_K": 3.3}, "measured": ["Measured: C11 502 GPa (hexagonal (4H, 6H), single crystal, one value given for both 4H and 6H).", "Measured: C12 95 GPa (hexagonal (4H, 6H), single crystal, one value given for both 4H and 6H).", "Measured: C13 52 GPa (4H, 300 K).", "Measured: C13 56 GPa (hexagonal (4H, 6H), single crystal, one value given for both 4H and 6H).", "Measured: C33 553 GPa (4H, 300 K).", "Measured: C44 163 GPa (4H, 300 K).", "Measured: Debye temperature 1300 K (4H, 300 K).", "Measured: Poisson's ratio 0.14 (4H).", "Measured: Poisson's ratio 0.21 (4H, 298 K).", "Measured: Young's modulus 480 GPa (4H, single crystal, 298 K, p-type layer, doubly-clamped beams, resonant beam frequency).", "Measured: Young's modulus 440 GPa (4-layer polytype, ceramic, mixed 4H/6H, powder with 0.22 wt% O, 3.19 g/cm3).", "Measured: bulk modulus 220 GPa (4H, 300 K, adiabatic, from measured elastic constants).", "Measured: density 3.2 g/cm³ (4-layer polytype, ceramic, sintered, mixed 4H/6H, powder with 1.69 wt% O).", "Measured: density 3.21 g/cm³ (4H).", "Measured: density 3.22 g/cm³ (4H, 298 K, from lattice parameters).", "Measured: longitudinal speed of sound 13.5 km/s (4H).", "Measured on SiC (phase not stated): shear modulus 179 GPa (298 K).", "Measured on SiC (α, P63mc): shear modulus 197 GPa.", "Measured on SiC (phase not stated): shear modulus 187 GPa (ceramic).", "Measured on SiC (phase not stated): transverse speed of sound 7.27 km/s.", "Measured on SiC (phase not stated): transverse speed of sound 7.3 km/s.", "Measured on SiC (phase not stated): transverse speed of sound 7.54 km/s (ceramic, armour-grade tile, density 3.152 g/cm3, ultrasonic)."], "structure": {"cell": {"a": 3.078, "c": 10.076}, "sites": [["Si", "2a", 0, 0, 0], ["Si", "2b", "1/3", "2/3", 0.25], ["C", "2a", 0, 0, 0.1874], ["C", "2b", "1/3", "2/3", 0.4381]], "relaxed_in": "r²SCAN", "starting_structure": "a calculated one from the Alexandria database"}, "ground_state": {"method": "r²SCAN", "program": "our DFT code", "energy_above_hull_meV_per_atom": 0, "magnetic_order": "none"}, "notes_on_the_results": {"notes": ["The remaining notes are on the crystal's structure and ground state.", "Another structure of this formula is level with the crystal within the error of its estimate. The estimate rests on a stored DFT result in VASP's r²SCAN, shifted by a fit to the scale of our DFT code's r²SCAN. Only the shift depends on a structure that a learned potential relaxed."]}, "run_times": {"this_property": ["Our DFT code, r²SCAN relaxation in a fixed cell for the elastic constants, 2 runs (8 atoms, 300 k-points, 4 steps): 6 to 10 s each on 4 vCPUs (AMD EPYC).", "Our DFT code, r²SCAN relaxation in a fixed cell for the elastic constants, 2 runs (8 atoms, 300 k-points): 7 s (4 steps) and 10 s (5 steps) on 16 vCPUs (AMD EPYC).", "Together these used 5.6 vCPU-minutes."]}}